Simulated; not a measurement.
{"formula": "In3GaO6", "space_group": "R-3", "property": "point defect", "of": {"defect": "F on O's site", "site": ["O", "18f", 0.0241, 0.2036, 0.4026]}, "method": {"name": "HSE06 supercell at one k-point, with the atoms held where r²SCAN left them after a search in PBEsol, and corrected for its size", "program": "VASP 6.6.1, with our DFT code for the band gap and the permittivities, and pydefect 0.10.1 for the correction", "known_error": "Twenty donors' levels were 0.13 eV from measured ones on average, but the eight deeper than 0.1 eV were 0.3 off and the worst 1.2."}, "notes": ["Charges from +1 to −1 were calculated, in a supercell of 80 atoms whose images lie 10.6 Å apart. There, at one mean-value k-point, away from Γ, VASP relaxed nine defect structures with PBEsol, and then, with r²SCAN, the best at each charge that the defect held. A relaxation stops, often at its first step in the second functional, once it is predicted to gain under 4 meV more in the first or 8 meV in the second, and that gain is counted. One that runs out of steps may have up to 50 meV left. The size correction (after Kumagai and Oba) uses a static permittivity of 10.4 to 11.8 by axis. Of two sites it is on the one that is lowest at a charge of +1, by 0.11 eV in PBEsol. Its other charges were started only there, and on another site its levels may differ.", "Only the nearest neighbours are listed, so longer bonds may be left out.", "The remaining notes are on the crystal's structure and ground state.", "The gap of an oxide of Zn, Cd, In or tetravalent Sn in r²SCAN is often half the real one."], "caution": "Some of these results are doubtful; see the notes after them.", "structure": {"cell": {"a": 8.94, "c": 10.578}, "sites": [["In", "18f", 0.0426, 0.2667, 0.2067], ["Ga", "3a", 0, 0, 0], ["Ga", "3b", 0, 0, 0.5], ["O", "18f", 0.0241, 0.2036, 0.4026], ["O", "18f", 0.0268, 0.185, 0.883]], "relaxed_in": "r²SCAN", "starting_structure": "a calculated one from the Alexandria database"}, "values": {"host_band_gap_eV": 3.0, "stable_charges": [1, 0], "transition_levels": [{"charges": "+1/0", "above_valence_band_eV": 2.97, "below_conduction_band_eV": 0.02, "kind": "shallow donor"}]}, "ground_state": {"method": "r²SCAN", "program": "our DFT code", "energy_above_hull_meV_per_atom": 20, "magnetic_order": "none"}, "notes_on_the_results": {"notes": ["VASP then ran HSE06 on two of the defect's structures and on the perfect cell, with the atoms held. Those are the states that were stable in r²SCAN or might become so, and the hybrid hasn't tested any other charge. The valence-band top is the perfect cell's highest level, moved by r²SCAN's step from its k-point to the true top, and the gap of 3.0 eV is HSE06's by our DFT code.", "As the Fermi level rises through the gap, the defect's charge goes from +1 to 0. (+1/0) is shallow: no deeper state of its electron was found, and a hydrogen-like model with a calculated band mass of 0.22 free-electron masses binds it by roughly 0.023 eV. No negative state was found to be stable in the gap.", "Counting from the valence-band top, the study from r²SCAN's energies, in the same gap, has (+1/0) shallow, about 0.023 eV from the conduction-band bottom by a hydrogen-like model.", "At a charge of +1, it has 1 Ga at 2.16 Å and 3 In at 2.22 to 2.44 Å, where O had 1 Ga at 2.01 Å and 3 In at 2.13 to 2.25 Å.", "In HSE06 some of the charge is in a band at a charge of 0, so that state is left out.", "At a charge of −1 the extra electrons spread widely from each of the search's usual starting structures that settled in PBEsol, whose conduction band lies too low. So four distorted starting structures were relaxed again at a k-point where that band lies 1.37 eV higher. None gave a settled structure with those electrons localised in the gap. A DX centre isn't ruled out.", "These further numbers aren't settled. A state at a charge of 0 isn't counted, since some of the charge is in a band. If it is counted, then by HSE06's own states, at +1 and 0, (+1/0) lies 0.57 eV inside the conduction band. The energy of so spread an electron depends on the cell. At its one k-point, the perfect crystal's lowest empty level lies 0.91 eV above the conduction-band bottom, and the electron gains up to 0.13 eV by exchange with itself.", "A shallow level's depth isn't the hybrid's own, since the model takes its mass and permittivity from the study in r²SCAN. HSE06 often makes so wide a gap too narrow, by a few tenths of an eV or, in the widest, by over 2 eV, so levels may lie further from one edge or both than is given, and one just inside the true gap may be missed."]}, "run_times": {"this_property": ["Our DFT code, r²SCAN single point (20 atoms, 54 k-points): 14 s on 4 vCPUs (Intel Xeon).", "Our DFT code, HSE06 single point with band energies (20 atoms, 54 k-points, bands at 2 k-points): 84 s on 16 vCPUs (AMD EPYC).", "Our DFT code, r²SCAN single point with band energies (20 atoms, 81 k-points, bands at 4 k-points): 14 s on 4 vCPUs (AMD EPYC).", "Our DFT code, r²SCAN DFPT Γ-point phonons, permittivity and Born charges with their ground state (20 atoms, 54 k-points, further k-points of its own for the field's response): 79 s on 16 vCPUs (AMD EPYC).", "pydefect, finite-size charge corrections, 9 runs: 2 to 3 s each on 4 vCPUs, summing to 23 s.", "Its runs, timed or not, include those on the perfect crystal, and the semilocal search for the defect's structures."]}}